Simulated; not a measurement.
{"material": "monolayer phosphorene on Nb(100)", "family": "contacts to monolayer semiconductors", "design": {"channel": "phosphorene", "contact": "Nb", "face": "(100)"}, "system": "monolayer phosphorene on Nb(100)", "channel": "phosphorene", "contact": "Nb", "contact_structure": "bcc", "contact_face": "(100)", "method": "One unstrained sheet on a slab of the contact, relaxed in r²SCAN+rVV10 by our DFT code, with 0.1 eV of Gaussian smearing, from a structure that the learned potential PET-MAD had chosen and relaxed. The free sheet's HSE06 band edges, with spin–orbit shifts from r²SCAN in VASP, are placed by the electrostatic potential at the sheet's innermost atoms. The values are the cells' weighted mean.", "check_against_measurements": {"summary": "Against published spectra of 18 monolayers on clean conductors (such as those of Bruix et al.), hole barriers were 0.20 eV off (root mean square, and 0.64 at worst), and the change from one channel to another 0.13 eV off, while three monolayer transistors' electron barriers (Xing et al. and Liu et al.) were 0.16 to 0.63 eV under the calculated ones. The change from one contact to another is much less sure: in those spectra it was 0.23 eV off, no better than predicting no change (0.20), and in devices, mostly of thicker flakes that were calculated as one sheet, it was 0.34 eV off against 0.42, a gain that rests on one laboratory's series, with only 5 of 14 large calculated changes measured at half their size or more. One more measured contact gave no result, as its relaxation didn't settle. A later comparison, with one spectrum each of MoSSe, WSSe, PtTe₂, phosphorene, arsenene and PbI₂ (such as that of Sakano et al.), was worse: their hole barriers were 0.38 eV off (0.73 for phosphorene), and a change of channel 0.41 eV, against 0.73 for predicting none. Beyond those, only the dichalcogenides of Mo and W, PtSe₂, InSe and GaSe were compared. The other properties, the metallic compounds and most of the other contacts weren't.", "properties": {"electron barrier": {"bar": "missed, with an error of 0.23 eV in a change of contact in spectra, against 0.20 for predicting no change, though it met the bar in devices and, over all the spectra, for a change of channel", "least_change_taken_as_resolved": "0.45 eV"}, "hole barrier": {"bar": "missed, with an error of 0.23 eV in a change of contact in spectra, against 0.20 for predicting no change, though it met the bar in devices and, over all the spectra, for a change of channel", "least_change_taken_as_resolved": "0.45 eV"}}, "failed": {"a barrier's change between two contacts, against spectra": "an error in a change of 0.23 eV, against a bar of 0.40 and 0.20 for predicting no change, though it beat that against devices"}}, "limits": "This is an ideal, clean and static contact to an undoped sheet, unlike a metal that is evaporated straight onto one. The free sheet's edges are moved rigidly, which leaves out the contact's screening of the gap and the mixing of their states. Barriers read from transistors can be far lower. Only pure Fe, Co and Ni have spin, and no charge density wave is looked for, though a contact's free top layer can relax into one. The sheet can shift one thin slab's work function by up to about 0.3 eV.", "caution": "Some of these results are doubtful; see the notes after them.", "definitions": "The electron barrier is the sheet's conduction edge less the Fermi level, and the hole barrier the Fermi level less its valence edge. The spacing is between the two facing planes of atoms. The work of separation parts the two without letting either relax.", "free_sheet": {"structure": "black phosphorus", "lattice_A": [3.287, 4.587], "ionisation_energy_eV": 5.432, "electron_affinity_eV": 3.915}, "values": {"electron_barrier_eV": 0.866, "hole_barrier_eV": 0.651, "work_function_of_slab_underside_eV": 3.65, "vacuum_level_change_on_adding_sheet_eV": 0.958, "rigid_work_of_separation_J_per_m2": 6.451, "spacing_between_outer_planes_A": 1.603}, "cells": [{"contact_thickness": "5 planes", "contact_strains": [-0.0025, -0.0057], "area_A2": 75.37, "weight": 0.5, "values": {"electron_barrier_eV": 0.862, "hole_barrier_eV": 0.656, "work_function_of_slab_underside_eV": 3.659, "vacuum_level_change_on_adding_sheet_eV": 0.943, "rigid_work_of_separation_J_per_m2": 6.187, "spacing_between_outer_planes_A": 1.678}, "largest_force_eV_per_A": 0.015, "structure_from_learned_potential": {"cell_A": [[3.287, 0.0, 0.0], [0.0, 22.933, 0.0], [0.0, 0.0, 25.115]], "symbols": ["P", "P", "P", "P", "P", "P", "P", "P", "P", "P", "P", "P", "P", "P", "P", "P", "P", "P", "P", "P", "Nb", "Nb", "Nb", "Nb", "Nb", "Nb", "Nb", "Nb", "Nb", "Nb", "Nb", "Nb", "Nb", "Nb", "Nb", "Nb", "Nb", "Nb", "Nb", "Nb", "Nb", "Nb", "Nb", "Nb", "Nb", "Nb", "Nb", "Nb", "Nb", "Nb", "Nb", "Nb", "Nb", "Nb", "Nb"], "positions_A": [[1.888, 4.795, 16.778], [3.534, 6.061, 17.494], [3.594, 7.426, 15.623], [1.987, 8.877, 15.672], [2.069, 9.2, 17.93], [3.722, 10.646, 18.116], [3.846, 11.249, 15.92], [2.281, 12.643, 15.876], [2.597, 14.012, 17.621], [4.271, 15.239, 16.776], [4.594, 14.859, 14.492], [3.018, 17.65, 15.6], [3.242, 18.181, 17.846], [4.886, 19.703, 17.723], [4.86, 19.353, 15.527], [1.714, 21.35, 14.502], [0.094, 22.876, 16.564], [1.733, 24.326, 16.817], [1.749, 24.734, 14.606], [1.794, 27.982, 14.477], [0.007, 19.592, 13.696], [-0.276, 16.425, 13.475], [-0.262, 13.154, 13.537], [0.214, 9.862, 13.786], [0.147, 6.57, 13.351], [0.123, 3.337, 13.552], [0.078, 0.049, 13.729], [1.578, 18.03, 11.817], [1.52, 14.736, 11.786], [1.618, 11.446, 11.937], [1.722, 8.272, 11.867], [1.712, 4.911, 11.744], [1.694, 1.621, 11.841], [1.667, 21.298, 11.881], [0.0, 16.381, 10.182], [0.0, 13.104, 10.182], [0.0, 9.828, 10.182], [0.0, 6.552, 10.182], [0.0, 3.276, 10.182], [0.0, 0.0, 10.182], [0.0, 19.657, 10.182], [1.643, 14.742, 8.484], [1.643, 11.466, 8.484], [1.643, 8.19, 8.484], [1.643, 4.914, 8.484], [1.643, 1.638, 8.484], [1.643, 21.295, 8.484], [1.643, 18.018, 8.484], [0.0, 13.104, 7.0], [0.0, 9.828, 7.0], [0.0, 6.552, 7.0], [0.0, 3.276, 7.0], [0.0, 0.0, 7.0], [0.0, 19.657, 7.0], [0.0, 16.381, 7.0]]}, "structure_after_dft": {"cell_A": [[3.287, 0.0, 0.0], [0.0, 22.933, 0.0], [0.0, 0.0, 25.115]], "symbols": ["P", "P", "P", "P", "P", "P", "P", "P", "P", "P", "P", "P", "P", "P", "P", "P", "P", "P", "P", "P", "Nb", "Nb", "Nb", "Nb", "Nb", "Nb", "Nb", "Nb", "Nb", "Nb", "Nb", "Nb", "Nb", "Nb", "Nb", "Nb", "Nb", "Nb", "Nb", "Nb", "Nb", "Nb", "Nb", "Nb", "Nb", "Nb", "Nb", "Nb", "Nb", "Nb", "Nb", "Nb", "Nb", "Nb", "Nb"], "positions_A": [[2.084, 4.599, 16.714], [3.73, 5.833, 17.486], [3.869, 7.394, 15.761], [2.304, 8.874, 15.892], [2.422, 9.157, 18.135], [4.08, 10.615, 18.385], [4.201, 11.286, 16.25], [2.628, 12.691, 16.064], [2.838, 14.228, 17.664], [4.493, 15.356, 16.683], [4.618, 14.723, 14.465], [3.165, 17.525, 15.53], [3.127, 18.142, 17.853], [4.77, 19.617, 17.597], [4.809, 19.102, 15.408], [1.62, 21.303, 14.404], [-0.025, 22.702, 16.391], [1.609, 24.139, 16.701], [1.744, 24.722, 14.501], [1.916, 28.065, 14.448], [-0.084, 19.572, 13.577], [-0.255, 16.288, 13.372], [-0.324, 12.995, 13.602], [0.617, 9.946, 14.112], [0.302, 6.681, 13.42], [0.151, 3.378, 13.499], [0.023, 0.032, 13.582], [1.567, 17.982, 11.772], [1.507, 14.637, 11.744], [1.542, 11.382, 11.916], [1.862, 8.353, 11.912], [1.753, 4.969, 11.74], [1.671, 1.675, 11.795], [1.628, 21.299, 11.786], [0.0, 16.381, 10.135], [0.0, 13.104, 10.135], [0.0, 9.828, 10.135], [0.0, 6.552, 10.135], [0.0, 3.276, 10.135], [0.0, 0.0, 10.135], [0.0, 19.657, 10.135], [1.643, 14.742, 8.481], [1.643, 11.466, 8.481], [1.643, 8.19, 8.481], [1.643, 4.914, 8.481], [1.643, 1.638, 8.481], [1.643, 21.295, 8.481], [1.643, 18.018, 8.481], [0.0, 13.104, 7.015], [0.0, 9.828, 7.015], [0.0, 6.552, 7.015], [0.0, 3.276, 7.015], [0.0, 0.0, 7.015], [0.0, 19.657, 7.015], [0.0, 16.381, 7.015]]}}, {"contact_thickness": "6 planes", "contact_strains": [-0.0025, -0.0057], "area_A2": 75.37, "weight": 0.5, "values": {"electron_barrier_eV": 0.87, "hole_barrier_eV": 0.647, "work_function_of_slab_underside_eV": 3.642, "vacuum_level_change_on_adding_sheet_eV": 0.974, "rigid_work_of_separation_J_per_m2": 6.714, "spacing_between_outer_planes_A": 1.529}, "largest_force_eV_per_A": 0.027, "structure_from_learned_potential": {"cell_A": [[3.287, 0.0, 0.0], [0.0, 22.933, 0.0], [0.0, 0.0, 26.905]], "symbols": ["P", "P", "P", "P", "P", "P", "P", "P", "P", "P", "P", "P", "P", "P", "P", "P", "P", "P", "P", "P", "Nb", "Nb", "Nb", "Nb", "Nb", "Nb", "Nb", "Nb", "Nb", "Nb", "Nb", "Nb", "Nb", "Nb", "Nb", "Nb", "Nb", "Nb", "Nb", "Nb", "Nb", "Nb", "Nb", "Nb", "Nb", "Nb", "Nb", "Nb", "Nb", "Nb", "Nb", "Nb", "Nb", "Nb", "Nb", "Nb", "Nb", "Nb", "Nb", "Nb", "Nb", "Nb"], "positions_A": [[3.42, 21.257, 19.215], [5.063, 22.733, 19.414], [5.034, 23.49, 17.276], [3.389, 24.997, 17.257], [3.368, 26.195, 19.257], [5.008, 27.533, 18.687], [5.011, 27.578, 16.335], [1.753, 31.074, 15.844], [3.349, 29.903, 18.244], [4.988, 31.092, 19.076], [4.86, 32.802, 17.552], [3.211, 34.26, 17.553], [3.183, 35.084, 19.906], [4.83, 36.523, 19.583], [4.868, 36.238, 17.356], [1.572, 37.882, 16.067], [3.229, 39.417, 18.068], [4.868, 40.846, 18.373], [4.879, 41.256, 16.174], [3.492, 44.083, 17.038], [-0.056, 19.802, 15.117], [-0.064, 16.554, 15.276], [-0.051, 13.0, 15.538], [0.062, 9.846, 15.3], [0.09, 6.421, 15.538], [0.071, 3.243, 15.094], [0.078, 0.027, 15.36], [1.616, 18.055, 13.419], [1.598, 14.705, 13.494], [1.674, 11.453, 13.562], [1.691, 8.167, 13.375], [1.684, 4.939, 13.49], [1.676, 1.617, 13.48], [1.646, 21.376, 13.466], [0.0, 16.381, 11.884], [0.0, 13.104, 11.884], [0.0, 9.828, 11.884], [0.0, 6.552, 11.884], [0.0, 3.276, 11.884], [0.0, 0.0, 11.884], [0.0, 19.657, 11.884], [1.643, 14.742, 10.155], [1.643, 11.466, 10.155], [1.643, 8.19, 10.155], [1.643, 4.914, 10.155], [1.643, 1.638, 10.155], [1.643, 21.295, 10.155], [1.643, 18.018, 10.155], [0.0, 13.104, 8.483], [0.0, 9.828, 8.483], [0.0, 6.552, 8.483], [0.0, 3.276, 8.483], [0.0, 0.0, 8.483], [0.0, 19.657, 8.483], [0.0, 16.381, 8.483], [1.643, 11.466, 7.0], [1.643, 8.19, 7.0], [1.643, 4.914, 7.0], [1.643, 1.638, 7.0], [1.643, 21.295, 7.0], [1.643, 18.018, 7.0], [1.643, 14.742, 7.0]]}, "structure_after_dft": {"cell_A": [[3.287, 0.0, 0.0], [0.0, 22.933, 0.0], [0.0, 0.0, 26.905]], "symbols": ["P", "P", "P", "P", "P", "P", "P", "P", "P", "P", "P", "P", "P", "P", "P", "P", "P", "P", "P", "P", "Nb", "Nb", "Nb", "Nb", "Nb", "Nb", "Nb", "Nb", "Nb", "Nb", "Nb", "Nb", "Nb", "Nb", "Nb", "Nb", "Nb", "Nb", "Nb", "Nb", "Nb", "Nb", "Nb", "Nb", "Nb", "Nb", "Nb", "Nb", "Nb", "Nb", "Nb", "Nb", "Nb", "Nb", "Nb", "Nb", "Nb", "Nb", "Nb", "Nb", "Nb", "Nb"], "positions_A": [[3.287, 21.214, 19.247], [4.93, 22.704, 19.472], [4.93, 23.423, 17.337], [3.286, 24.933, 17.285], [3.286, 26.033, 19.268], [4.929, 27.404, 18.731], [4.929, 27.491, 16.339], [1.642, 30.988, 15.91], [3.285, 29.602, 18.15], [4.928, 30.767, 19.03], [4.933, 32.552, 17.499], [3.302, 34.347, 17.266], [3.288, 34.759, 19.59], [4.932, 36.249, 19.419], [4.936, 35.932, 17.157], [1.643, 37.862, 16.068], [3.287, 39.311, 18.113], [4.93, 40.766, 18.36], [4.93, 41.256, 16.179], [3.287, 44.014, 17.077], [-0.0, 19.801, 15.086], [-0.0, 16.547, 15.268], [0.001, 13.138, 15.236], [-0.001, 9.81, 15.38], [-0.001, 6.355, 15.493], [-0.0, 3.146, 15.113], [-0.0, -0.012, 15.406], [1.643, 18.059, 13.411], [1.644, 14.744, 13.452], [1.643, 11.445, 13.511], [1.643, 8.179, 13.415], [1.643, 4.868, 13.454], [1.643, 1.596, 13.463], [1.643, 21.378, 13.453], [0.0, 16.381, 11.885], [0.0, 13.104, 11.885], [0.0, 9.828, 11.885], [0.0, 6.552, 11.885], [0.0, 3.276, 11.885], [0.0, 0.0, 11.885], [0.0, 19.657, 11.885], [1.643, 14.742, 10.188], [1.643, 11.466, 10.188], [1.643, 8.19, 10.188], [1.643, 4.914, 10.188], [1.643, 1.638, 10.188], [1.643, 21.295, 10.188], [1.643, 18.018, 10.188], [0.0, 13.104, 8.525], [0.0, 9.828, 8.525], [0.0, 6.552, 8.525], [0.0, 3.276, 8.525], [0.0, 0.0, 8.525], [0.0, 19.657, 8.525], [0.0, 16.381, 8.525], [1.643, 11.466, 7.082], [1.643, 8.19, 7.082], [1.643, 4.914, 7.082], [1.643, 1.638, 7.082], [1.643, 21.295, 7.082], [1.643, 18.018, 7.082], [1.643, 14.742, 7.082]]}}], "notes_on_the_results": {"notes": ["in the first cell, the contact's top atoms have rearranged, by up to 0.77 Å over the learned potential's relaxation and DFT's, while the slab's underside was held flat, so the barriers and the step in the vacuum level include any change that this makes in the contact", "in the first cell, the atoms of the sheet's lowest plane lie from 0.81 to 2.66 Å over the contact's top plane, and the barriers are means over places that differ by up to 1.02 eV", "in the second cell, the atoms of the sheet's lowest plane lie from 0.63 to 2.22 Å over the contact's top plane, and the barriers are means over places that differ by up to 1.01 eV", "a bond in the sheet has changed by over 10%, so the barriers only say where the free sheet's edges would lie"]}, "run_times": ["starting structure from the learned potential PET-MAD, 2 runs (55 to 62 atoms): 83 to 88 s each on 16 vCPUs (AMD EPYC).", "r²SCAN+rVV10 relaxation in our DFT code, 2 runs (55 to 62 atoms): 1,005 to 1,096 s each on 16 vCPUs (AMD EPYC, Intel Xeon).", "r²SCAN+rVV10 single point in our DFT code, 2 runs (55 to 62 atoms): 97 to 131 s each on 16 vCPUs (AMD EPYC).", "r²SCAN+rVV10 single points on the whole and its two parts in our DFT code, 2 runs (55 to 62 atoms): 235 to 323 s each on 16 vCPUs (AMD EPYC)."]}